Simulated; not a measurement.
{"material": "amorphous Ta₀.₇Sc₀.₃O₂.₂ on GaN", "family": "amorphous insulators on GaN and silicon carbide", "design": {"channel": "GaN", "host": "Ta", "guest": "Sc", "share": 0.3, "nitrogen": 0}, "what": "one periodic stack of amorphous Ta₀.₇Sc₀.₃O₂.₂ and GaN(0001), with two interfaces", "formula": "Ga120Sc10Ta24H18N120O84", "method": "Quenched from the melt with the learned potential PET-MAD, and partly relaxed in r²SCAN with the channel's inner planes held. The barriers use this stack's line-up, HSE06 edges for the channel, and dielectric-dependent PBE0 edges for the vibrating glass. The channel is two mirrored halves, whose backs are capped with hydrogen and face each other across a gap.", "check_against_measurements": {"summary": "Barriers for holes were compared with 18 photoemission values from three groups, mostly of simple oxides on GaN. A change of insulator within one group's values was 0.63 eV off, against 1.03 eV for predicting no change, but among the metal oxides alone it was hardly better than predicting no change. Barriers for electrons failed the same check (1.6 eV off, no better than no change), and oxynitrides, the interface's own dipole and the other properties are unchecked.", "properties": {"barrier for holes": {"bar": "missed, with an error in a change of 0.63 eV, where 0.5 was allowed and predicting no change gives 1.03", "least_change_taken_as_resolved": "0.65 eV"}}, "failed": {"barrier for electrons": "an error in a change of 1.63 eV, against a bar of 0.50 and 1.60 for predicting no change"}}, "known_limit": "Against 12 measured cases on GaN and SiC, ten of this method's conduction edges were within about 0.8 eV, as often high as low. MgO's was about 3 eV too low, and that of an oxide of Al and Ti 1.5 eV too high. So a change in the barrier for electrons between insulators was no better than predicting none.", "caveats": ["By our own rule, a cell is partly crystallised if its cations' strongest Bragg peak is over half a perfect crystal's. Glassy ones have 0.15 to 0.4 of it, and some lie between.", "The hybrid's gaps of these glasses can miss those of real films by about 2 eV either way. Silica's is 9.9 eV against a measured 8.9 (Afanas'ev and Stesmans, 2000), and MgO's barriers on GaN are 2.3 eV for holes and 0.1 for electrons, against a measured 1.2 and 2.8 (Supardan and colleagues, 2019)."], "against_photoemission": "This very pair wasn't compared. In the check's Ta₂O₅ on GaN, the insulator's conduction edge over the channel's valence edge is 0.78 eV above one group's measured value, and the barrier for holes is 0.44 eV above one group's measured value. This design may miss by another amount.", "quench_ps": 13.8, "partly_crystallised": false, "strongest_bragg_peak_of_the_cations": 0.184, "barriers_ev": {"electrons": 1.6, "holes": 1.075}, "r2scan_gap_at_one_k_point_ev": 2.348, "largest_force_left_ev_angstrom": 0.229, "structure_from_learned_potential": {"lattice_angstrom": [[9.567, 5.524, 0.0], [-9.567, 5.524, 0.0], [0.0, 0.0, 46.877]], "sites_fractional": [["Ga", 0.0076, 0.5054, 0.5978], ["Ga", 0.171, 0.8374, 0.5945], ["Ga", 0.0029, 0.0018, 0.5985], ["Ga", 0.1727, 0.3371, 0.5976], ["Ga", 0.3362, 0.6697, 0.5967], ["Ga", 0.3367, 0.1696, 0.6014], ["Ga", 0.5087, 0.5019, 0.598], ["Ga", 0.6704, 0.833, 0.5967], ["Ga", 0.5002, 0.9952, 0.5999], ["Ga", 0.6758, 0.3345, 0.5999], ["Ga", 0.8393, 0.6698, 0.5966], ["Ga", 0.8401, 0.1723, 0.5991], ["N", 0.1707, 0.6692, 0.5831], ["N", 0.3399, 0.0066, 0.5853], ["N", 0.1708, 0.1673, 0.5854], ["N", 0.3408, 0.5027, 0.5845], ["N", 0.5049, 0.834, 0.584], ["N", 0.5059, 0.332, 0.5862], ["N", 0.6717, 0.667, 0.5835], ["N", 0.837, 0.0046, 0.585], ["N", 0.6686, 0.1644, 0.5864], ["N", 0.8385, 0.5018, 0.5844], ["N", 0.0026, 0.8381, 0.5834], ["N", 0.0055, 0.3378, 0.5844], ["Ga", 0.1668, 0.6661, 0.5422], ["Ga", 0.3354, 0.0024, 0.5435], ["Ga", 0.1676, 0.1664, 0.5436], ["Ga", 0.3345, 0.5002, 0.5431], ["Ga", 0.5006, 0.8337, 0.5428], ["Ga", 0.5006, 0.3324, 0.544], ["Ga", 0.6669, 0.6662, 0.5425], ["Ga", 0.8342, 0.0011, 0.5433], ["Ga", 0.6667, 0.1661, 0.5441], ["Ga", 0.8337, 0.4998, 0.5431], ["Ga", 0.9997, 0.8342, 0.5424], ["Ga", 0.0006, 0.3338, 0.5431], ["N", 0.0, 0.5, 0.5295], ["N", 0.1667, 0.8333, 0.5295], ["N", 0.0, 0.0, 0.5295], ["N", 0.1667, 0.3333, 0.5295], ["N", 0.3333, 0.6667, 0.5295], ["N", 0.3333, 0.1667, 0.5295], ["N", 0.5, 0.5, 0.5295], ["N", 0.6667, 0.8333, 0.5295], ["N", 0.5, 0.0, 0.5295], ["N", 0.6667, 0.3333, 0.5295], ["N", 0.8333, 0.6667, 0.5295], ["N", 0.8333, 0.1667, 0.5295], ["Ga", 0.0, 0.5, 0.4877], ["Ga", 0.1667, 0.8333, 0.4877], ["Ga", 0.0, 0.0, 0.4877], ["Ga", 0.1667, 0.3333, 0.4877], ["Ga", 0.3333, 0.6667, 0.4877], ["Ga", 0.3333, 0.1667, 0.4877], ["Ga", 0.5, 0.5, 0.4877], ["Ga", 0.6667, 0.8333, 0.4877], ["Ga", 0.5, 0.0, 0.4877], ["Ga", 0.6667, 0.3333, 0.4877], ["Ga", 0.8333, 0.6667, 0.4877], ["Ga", 0.8333, 0.1667, 0.4877], ["N", 0.1667, 0.6667, 0.4741], ["N", 0.3333, 1.0, 0.4741], ["N", 0.1667, 0.1667, 0.4741], ["N", 0.3333, 0.5, 0.4741], ["N", 0.5, 0.8333, 0.4741], ["N", 0.5, 0.3333, 0.4741], ["N", 0.6667, 0.6667, 0.4741], ["N", 0.8333, 1.0, 0.4741], ["N", 0.6667, 0.1667, 0.4741], ["N", 0.8333, 0.5, 0.4741], ["N", 0.0, 0.8333, 0.4741], ["N", 1.0, 0.3333, 0.4741], ["Ga", 0.1667, 0.6667, 0.4323], ["Ga", 0.3333, 1.0, 0.4323], ["Ga", 0.1667, 0.1667, 0.4323], ["Ga", 0.3333, 0.5, 0.4323], ["Ga", 0.5, 0.8333, 0.4323], ["Ga", 0.5, 0.3333, 0.4323], ["Ga", 0.6667, 0.6667, 0.4323], ["Ga", 0.8333, 1.0, 0.4323], ["Ga", 0.6667, 0.1667, 0.4323], ["Ga", 0.8333, 0.5, 0.4323], ["Ga", 0.0, 0.8333, 0.4323], ["Ga", 1.0, 0.3333, 0.4323], ["N", 0.0, 0.5, 0.4187], ["N", 0.1667, 0.8333, 0.4187], ["N", 0.0, 0.0, 0.4187], ["N", 0.1667, 0.3333, 0.4187], ["N", 0.3333, 0.6667, 0.4187], ["N", 0.3333, 0.1667, 0.4187], ["N", 0.5, 0.5, 0.4187], ["N", 0.6667, 0.8333, 0.4187], ["N", 0.5, 0.0, 0.4187], ["N", 0.6667, 0.3333, 0.4187], ["N", 0.8333, 0.6667, 0.4187], ["N", 0.8333, 0.1667, 0.4187], ["Ga", 0.0, 0.5, 0.3769], ["Ga", 0.1667, 0.8333, 0.3769], ["Ga", 0.0, 0.0, 0.3769], ["Ga", 0.1667, 0.3333, 0.3769], ["Ga", 0.3333, 0.6667, 0.3769], ["Ga", 0.3333, 0.1667, 0.3769], ["Ga", 0.5, 0.5, 0.3769], ["Ga", 0.6667, 0.8333, 0.3769], ["Ga", 0.5, 0.0, 0.3769], ["Ga", 0.6667, 0.3333, 0.3769], ["Ga", 0.8333, 0.6667, 0.3769], ["Ga", 0.8333, 0.1667, 0.3769], ["N", 0.1667, 0.6667, 0.3633], ["N", 0.3333, 1.0, 0.3633], ["N", 0.1667, 0.1667, 0.3633], ["N", 0.3333, 0.5, 0.3633], ["N", 0.5, 0.8333, 0.3633], ["N", 0.5, 0.3333, 0.3633], ["N", 0.6667, 0.6667, 0.3633], ["N", 0.8333, 1.0, 0.3633], ["N", 0.6667, 0.1667, 0.3633], ["N", 0.8333, 0.5, 0.3633], ["N", 0.0, 0.8333, 0.3633], ["N", 1.0, 0.3333, 0.3633], ["H", 0.3333, 1.0, 0.3415], ["H", 0.1667, 0.1667, 0.3415], ["H", 0.3333, 0.5, 0.3415], ["H", 0.5, 0.8333, 0.3415], ["H", 0.6667, 0.6667, 0.3415], ["H", 0.6667, 0.1667, 0.3415], ["H", 0.8333, 0.5, 0.3415], ["H", 0.0, 0.8333, 0.3415], ["H", 1.0, 0.3333, 0.3415], ["Ga", 0.9991, 0.4997, 0.0008], ["Ga", 0.1676, 0.832, 0.0026], ["Ga", 0.9983, 0.9996, 0.0026], ["Ga", 0.1678, 0.3381, 0.9995], ["Ga", 0.3306, 0.6655, 0.9984], ["Ga", 0.33, 0.1693, 0.9993], ["Ga", 0.4996, 0.5055, 0.0024], ["Ga", 0.6664, 0.8333, 0.9981], ["Ga", 0.4985, 0.9995, 0.0068], ["Ga", 0.6638, 0.3333, 0.9999], ["Ga", 0.8306, 0.6648, 0.9994], ["Ga", 0.8366, 0.1638, 0.9983], ["N", 0.1664, 0.6656, 0.0143], ["N", 0.3346, 0.0056, 0.0147], ["N", 0.1656, 0.1705, 0.0141], ["N", 0.3311, 0.5033, 0.0148], ["N", 0.4969, 0.8315, 0.0133], ["N", 0.498, 0.3335, 0.0136], ["N", 0.6691, 0.6703, 0.0142], ["N", 0.8297, 0.9978, 0.0138], ["N", 0.6688, 0.167, 0.0123], ["N", 0.8316, 0.498, 0.0134], ["N", 0.9977, 0.8291, 0.0143], ["N", 0.9979, 0.3314, 0.0132], ["Ga", 0.1672, 0.666, 0.0556], ["Ga", 0.3324, 0.0013, 0.0565], ["Ga", 0.167, 0.1681, 0.0554], ["Ga", 0.3324, 0.5003, 0.0557], ["Ga", 0.4995, 0.8307, 0.0556], ["Ga", 0.4995, 0.3331, 0.0553], ["Ga", 0.6677, 0.6677, 0.0554], ["Ga", 0.8322, 0.9995, 0.0552], ["Ga", 0.6693, 0.1686, 0.0555], ["Ga", 0.8336, 0.5004, 0.0552], ["Ga", 0.9988, 0.8319, 0.0557], ["Ga", 0.0002, 0.3328, 0.055], ["N", 0.0, 0.5, 0.0691], ["N", 0.1667, 0.8333, 0.0691], ["N", 0.0, 0.0, 0.0691], ["N", 0.1667, 0.3333, 0.0691], ["N", 0.3333, 0.6667, 0.0691], ["N", 0.3333, 0.1667, 0.0691], ["N", 0.5, 0.5, 0.0691], ["N", 0.6667, 0.8333, 0.0691], ["N", 0.5, 0.0, 0.0691], ["N", 0.6667, 0.3333, 0.0691], ["N", 0.8333, 0.6667, 0.0691], ["N", 0.8333, 0.1667, 0.0691], ["Ga", 0.0, 0.5, 0.1108], ["Ga", 0.1667, 0.8333, 0.1108], ["Ga", 0.0, 0.0, 0.1108], ["Ga", 0.1667, 0.3333, 0.1108], ["Ga", 0.3333, 0.6667, 0.1108], ["Ga", 0.3333, 0.1667, 0.1108], ["Ga", 0.5, 0.5, 0.1108], ["Ga", 0.6667, 0.8333, 0.1108], ["Ga", 0.5, 0.0, 0.1108], ["Ga", 0.6667, 0.3333, 0.1108], ["Ga", 0.8333, 0.6667, 0.1108], ["Ga", 0.8333, 0.1667, 0.1108], ["N", 0.1667, 0.6667, 0.1245], ["N", 0.3333, 1.0, 0.1245], ["N", 0.1667, 0.1667, 0.1245], ["N", 0.3333, 0.5, 0.1245], ["N", 0.5, 0.8333, 0.1245], ["N", 0.5, 0.3333, 0.1245], ["N", 0.6667, 0.6667, 0.1245], ["N", 0.8333, 1.0, 0.1245], ["N", 0.6667, 0.1667, 0.1245], ["N", 0.8333, 0.5, 0.1245], ["N", 0.0, 0.8333, 0.1245], ["N", 1.0, 0.3333, 0.1245], ["Ga", 0.1667, 0.6667, 0.1662], ["Ga", 0.3333, 1.0, 0.1662], ["Ga", 0.1667, 0.1667, 0.1662], ["Ga", 0.3333, 0.5, 0.1662], ["Ga", 0.5, 0.8333, 0.1662], ["Ga", 0.5, 0.3333, 0.1662], ["Ga", 0.6667, 0.6667, 0.1662], ["Ga", 0.8333, 1.0, 0.1662], ["Ga", 0.6667, 0.1667, 0.1662], ["Ga", 0.8333, 0.5, 0.1662], ["Ga", 0.0, 0.8333, 0.1662], ["Ga", 1.0, 0.3333, 0.1662], ["N", 0.0, 0.5, 0.1799], ["N", 0.1667, 0.8333, 0.1799], ["N", 0.0, 0.0, 0.1799], ["N", 0.1667, 0.3333, 0.1799], ["N", 0.3333, 0.6667, 0.1799], ["N", 0.3333, 0.1667, 0.1799], ["N", 0.5, 0.5, 0.1799], ["N", 0.6667, 0.8333, 0.1799], ["N", 0.5, 0.0, 0.1799], ["N", 0.6667, 0.3333, 0.1799], ["N", 0.8333, 0.6667, 0.1799], ["N", 0.8333, 0.1667, 0.1799], ["Ga", 0.0, 0.5, 0.2216], ["Ga", 0.1667, 0.8333, 0.2216], ["Ga", 0.0, 0.0, 0.2216], ["Ga", 0.1667, 0.3333, 0.2216], ["Ga", 0.3333, 0.6667, 0.2216], ["Ga", 0.3333, 0.1667, 0.2216], ["Ga", 0.5, 0.5, 0.2216], ["Ga", 0.6667, 0.8333, 0.2216], ["Ga", 0.5, 0.0, 0.2216], ["Ga", 0.6667, 0.3333, 0.2216], ["Ga", 0.8333, 0.6667, 0.2216], ["Ga", 0.8333, 0.1667, 0.2216], ["N", 0.1667, 0.6667, 0.2353], ["N", 0.3333, 1.0, 0.2353], ["N", 0.1667, 0.1667, 0.2353], ["N", 0.3333, 0.5, 0.2353], ["N", 0.5, 0.8333, 0.2353], ["N", 0.5, 0.3333, 0.2353], ["N", 0.6667, 0.6667, 0.2353], ["N", 0.8333, 1.0, 0.2353], ["N", 0.6667, 0.1667, 0.2353], ["N", 0.8333, 0.5, 0.2353], ["N", 0.0, 0.8333, 0.2353], ["N", 1.0, 0.3333, 0.2353], ["H", 0.3333, 1.0, 0.257], ["H", 0.1667, 0.1667, 0.257], ["H", 0.3333, 0.5, 0.257], ["H", 0.5, 0.8333, 0.257], ["H", 0.6667, 0.6667, 0.257], ["H", 0.6667, 0.1667, 0.257], ["H", 0.8333, 0.5, 0.257], ["H", 0.0, 0.8333, 0.257], ["H", 1.0, 0.3333, 0.257], ["O", 0.2298, 0.0425, 0.9069], ["O", 0.3442, 0.6455, 0.8554], ["O", 0.6907, 0.8126, 0.6352], ["Ta", 0.2998, 0.3438, 0.7879], ["Sc", 0.3503, 0.3513, 0.9413], ["Ta", 0.1385, 0.9599, 0.9435], ["O", 0.5253, 0.568, 0.8586], ["O", 0.319, 0.0544, 0.7634], ["Ta", 0.7123, 0.0437, 0.7041], ["O", 0.7201, 0.3544, 0.6387], ["O", 0.6654, 0.9305, 0.7373], ["O", 0.1026, 0.7837, 0.8634], ["Sc", 0.1043, 0.2897, 0.7233], ["Sc", 0.0068, 0.0331, 0.8224], ["O", 0.4196, 0.7903, 0.7969], ["O", 0.4745, 0.3421, 0.7956], ["O", 0.5433, 0.3487, 0.6849], ["Ta", 0.5628, 0.4513, 0.8286], ["O", 0.172, 0.4137, 0.8011], ["O", 0.1914, 0.3704, 0.9601], ["O", 0.0203, 0.502, 0.9617], ["O", 0.657, 0.117, 0.8431], ["O", 0.1518, 0.39, 0.8602], ["O", 0.8332, 0.9948, 0.7919], ["Ta", 0.3271, 0.4698, 0.8743], ["O", 0.3353, 0.0989, 0.7051], ["O", 0.444, 0.5409, 0.8054], ["Sc", 0.0274, 0.9078, 0.8844], ["Sc", 0.0437, 0.1889, 0.6605], ["Sc", 0.899, 0.7161, 0.718], ["O", 0.1865, 0.3414, 0.6365], ["O", 0.9835, 0.9984, 0.6385], ["O", 0.1822, 0.1746, 0.8027], ["O", 0.9684, 0.0476, 0.9082], ["O", 0.8512, 0.1491, 0.9596], ["O", 0.8897, 0.9122, 0.8561], ["Ta", 0.8972, 0.1559, 0.9211], ["Ta", 0.8285, 0.8322, 0.66], ["Ta", 0.3965, 0.8101, 0.6672], ["O", 0.1318, 0.1432, 0.697], ["O", 0.8498, 0.6807, 0.6364], ["O", 0.0138, 0.989, 0.9644], ["Ta", 0.322, 0.1735, 0.8765], ["O", 0.74, 0.2211, 0.6909], ["Sc", 0.5492, 0.6747, 0.934], ["O", 0.1524, 0.4807, 0.7413], ["O", 0.3726, 0.331, 0.8497], ["O", 0.3018, 0.924, 0.8143], ["O", 0.0467, 0.0824, 0.75], ["O", 0.9949, 0.8148, 0.6797], ["O", 0.5224, 0.5025, 0.6375], ["O", 0.3071, 0.1677, 0.9598], ["O", 0.4565, 0.6943, 0.6808], ["Ta", 0.355, 0.2384, 0.6791], ["O", 0.1673, 0.0569, 0.8542], ["O", 0.8251, 0.8025, 0.7447], ["O", 0.7351, 0.681, 0.6863], ["Ta", 0.871, 0.35, 0.6646], ["O", 0.6409, 0.8226, 0.9602], ["O", 0.6401, 0.8253, 0.8372], ["O", 0.0167, 0.3331, 0.6845], ["O", 0.5228, 0.9548, 0.6934], ["O", 0.2752, 0.3063, 0.7491], ["O", 0.8752, 0.3264, 0.8011], ["O", 0.6701, 0.7542, 0.8982], ["Ta", 0.9711, 0.578, 0.8771], ["O", 0.291, 0.3, 0.8994], ["Ta", 0.4635, 0.7009, 0.8242], ["Ta", 0.1419, 0.6373, 0.75], ["O", 0.4882, 0.5154, 0.9641], ["O", 0.0141, 0.8134, 0.9212], ["O", 0.7196, 0.6274, 0.8254], ["O", 0.6513, 0.3697, 0.8471], ["O", 0.8763, 0.2119, 0.6382], ["Ta", 0.1198, 0.7773, 0.822], ["Ta", 0.6906, 0.2403, 0.871], ["O", 0.6552, 0.3295, 0.9603], ["O", 0.8515, 0.6654, 0.876], ["O", 0.4729, 0.9451, 0.6375], ["O", 0.8064, 0.6302, 0.9602], ["Ta", 0.0464, 0.6937, 0.6605], ["O", 0.5616, 0.4695, 0.9184], ["O", 0.2064, 0.7303, 0.6823], ["O", 0.0498, 0.5764, 0.8381], ["O", 0.8138, 0.9808, 0.682], ["O", 0.115, 0.6673, 0.7882], ["O", 0.34, 0.5429, 0.9123], ["O", 0.3253, 0.6623, 0.6357], ["O", 0.8848, 0.1504, 0.7296], ["Ta", 0.7161, 0.4787, 0.9354], ["O", 0.5829, 0.0649, 0.7809], ["O", 0.2055, 0.8647, 0.9645], ["O", 0.0903, 0.8747, 0.7312], ["O", 0.3294, 0.1757, 0.6412], ["O", 0.1497, 0.8187, 0.6327], ["Sc", 0.3669, 0.5202, 0.6563], ["O", 0.8899, 0.3777, 0.8627], ["Ta", 0.7283, 0.7369, 0.8622], ["Ta", 0.3967, 0.9437, 0.7781], ["Sc", 0.6824, 0.4998, 0.6615], ["O", 0.102, 0.597, 0.9047], ["O", 0.3141, 0.3838, 0.6874], ["Ta", 0.1992, 0.0589, 0.7346], ["O", 0.9457, 0.1819, 0.8317], ["O", 0.3128, 0.6553, 0.9589], ["O", 0.8103, 0.448, 0.905], ["O", 0.4942, 0.178, 0.8822], ["O", 0.0401, 0.3363, 0.9164], ["O", 0.3153, 0.8115, 0.7465], ["O", 0.0162, 0.8521, 0.8103], ["Sc", 0.7561, 0.1228, 0.8071], ["Ta", 0.8461, 0.9739, 0.7529], ["O", 0.8773, 0.5241, 0.6802], ["Ta", 0.1573, 0.516, 0.937], ["Ta", 0.0233, 0.378, 0.8263], ["O", 0.7466, 0.1517, 0.9001], ["O", 0.0116, 0.521, 0.6377], ["O", 0.9781, 0.6027, 0.7336]]}, "structure_after_r2scan": {"lattice_angstrom": [[9.567, 5.524, 0.0], [-9.567, 5.524, 0.0], [0.0, 0.0, 46.877]], "sites_fractional": [["Ga", 0.0041, 0.505, 0.5982], ["Ga", 0.1672, 0.8365, 0.5946], ["Ga", 0.9977, 0.9978, 0.5981], ["Ga", 0.1697, 0.3354, 0.5977], ["Ga", 0.3339, 0.669, 0.5967], ["Ga", 0.3327, 0.1676, 0.6016], ["Ga", 0.5042, 0.5007, 0.5981], ["Ga", 0.6668, 0.8316, 0.597], ["Ga", 0.4975, 0.9944, 0.6], ["Ga", 0.6718, 0.3336, 0.6001], ["Ga", 0.8353, 0.6678, 0.5969], ["Ga", 0.8346, 0.1712, 0.5987], ["N", 0.1679, 0.6685, 0.5834], ["N", 0.3367, 0.0051, 0.5854], ["N", 0.167, 0.1649, 0.5854], ["N", 0.3372, 0.5016, 0.5845], ["N", 0.5021, 0.8333, 0.584], ["N", 0.5021, 0.3307, 0.5864], ["N", 0.6684, 0.6657, 0.5836], ["N", 0.8328, 0.0036, 0.5849], ["N", 0.6645, 0.1642, 0.5862], ["N", 0.835, 0.5002, 0.5846], ["N", 0.9983, 0.8351, 0.5831], ["N", 0.0025, 0.3373, 0.5848], ["Ga", 0.1664, 0.6661, 0.5424], ["Ga", 0.3351, 0.0023, 0.5436], ["Ga", 0.1672, 0.1661, 0.5437], ["Ga", 0.3341, 0.5002, 0.5431], ["Ga", 0.5005, 0.8338, 0.5429], ["Ga", 0.5002, 0.3323, 0.5442], ["Ga", 0.6667, 0.6663, 0.5427], ["Ga", 0.8334, 0.0009, 0.5433], ["Ga", 0.6661, 0.1662, 0.544], ["Ga", 0.8333, 0.4997, 0.5432], ["Ga", 0.9991, 0.8337, 0.5423], ["Ga", 0.0004, 0.334, 0.5432], ["N", 0.0, 0.5, 0.5295], ["N", 0.1667, 0.8333, 0.5295], ["N", 0.0, 0.0, 0.5295], ["N", 0.1667, 0.3333, 0.5295], ["N", 0.3333, 0.6667, 0.5295], ["N", 0.3333, 0.1667, 0.5295], ["N", 0.5, 0.5, 0.5295], ["N", 0.6667, 0.8333, 0.5295], ["N", 0.5, 0.0, 0.5295], ["N", 0.6667, 0.3333, 0.5295], ["N", 0.8333, 0.6667, 0.5295], ["N", 0.8333, 0.1667, 0.5295], ["Ga", 0.0, 0.5, 0.4877], ["Ga", 0.1667, 0.8333, 0.4877], ["Ga", 0.0, 0.0, 0.4877], ["Ga", 0.1667, 0.3333, 0.4877], ["Ga", 0.3333, 0.6667, 0.4877], ["Ga", 0.3333, 0.1667, 0.4877], ["Ga", 0.5, 0.5, 0.4877], ["Ga", 0.6667, 0.8333, 0.4877], ["Ga", 0.5, 0.0, 0.4877], ["Ga", 0.6667, 0.3333, 0.4877], ["Ga", 0.8333, 0.6667, 0.4877], ["Ga", 0.8333, 0.1667, 0.4877], ["N", 0.1667, 0.6667, 0.4741], ["N", 0.3333, 1.0, 0.4741], ["N", 0.1667, 0.1667, 0.4741], ["N", 0.3333, 0.5, 0.4741], ["N", 0.5, 0.8333, 0.4741], ["N", 0.5, 0.3333, 0.4741], ["N", 0.6667, 0.6667, 0.4741], ["N", 0.8333, 1.0, 0.4741], ["N", 0.6667, 0.1667, 0.4741], ["N", 0.8333, 0.5, 0.4741], ["N", 0.0, 0.8333, 0.4741], ["N", 1.0, 0.3333, 0.4741], ["Ga", 0.1667, 0.6667, 0.4323], ["Ga", 0.3333, 1.0, 0.4323], ["Ga", 0.1667, 0.1667, 0.4323], ["Ga", 0.3333, 0.5, 0.4323], ["Ga", 0.5, 0.8333, 0.4323], ["Ga", 0.5, 0.3333, 0.4323], ["Ga", 0.6667, 0.6667, 0.4323], ["Ga", 0.8333, 1.0, 0.4323], ["Ga", 0.6667, 0.1667, 0.4323], ["Ga", 0.8333, 0.5, 0.4323], ["Ga", 0.0, 0.8333, 0.4323], ["Ga", 1.0, 0.3333, 0.4323], ["N", 0.0, 0.5, 0.4187], ["N", 0.1667, 0.8333, 0.4187], ["N", 0.0, 0.0, 0.4187], ["N", 0.1667, 0.3333, 0.4187], ["N", 0.3333, 0.6667, 0.4187], ["N", 0.3333, 0.1667, 0.4187], ["N", 0.5, 0.5, 0.4187], ["N", 0.6667, 0.8333, 0.4187], ["N", 0.5, 0.0, 0.4187], ["N", 0.6667, 0.3333, 0.4187], ["N", 0.8333, 0.6667, 0.4187], ["N", 0.8333, 0.1667, 0.4187], ["Ga", 0.0, 0.5, 0.3769], ["Ga", 0.1667, 0.8333, 0.3769], ["Ga", 0.0, 0.0, 0.3769], ["Ga", 0.1667, 0.3333, 0.3769], ["Ga", 0.3333, 0.6667, 0.3769], ["Ga", 0.3333, 0.1667, 0.3769], ["Ga", 0.5, 0.5, 0.3769], ["Ga", 0.6667, 0.8333, 0.3769], ["Ga", 0.5, 0.0, 0.3769], ["Ga", 0.6667, 0.3333, 0.3769], ["Ga", 0.8333, 0.6667, 0.3769], ["Ga", 0.8333, 0.1667, 0.3769], ["N", 0.1667, 0.6667, 0.3633], ["N", 0.3333, 1.0, 0.3633], ["N", 0.1667, 0.1667, 0.3633], ["N", 0.3333, 0.5, 0.3633], ["N", 0.5, 0.8333, 0.3633], ["N", 0.5, 0.3333, 0.3633], ["N", 0.6667, 0.6667, 0.3633], ["N", 0.8333, 1.0, 0.3633], ["N", 0.6667, 0.1667, 0.3633], ["N", 0.8333, 0.5, 0.3633], ["N", 0.0, 0.8333, 0.3633], ["N", 1.0, 0.3333, 0.3633], ["H", 0.3333, 1.0, 0.3415], ["H", 0.1667, 0.1667, 0.3415], ["H", 0.3333, 0.5, 0.3415], ["H", 0.5, 0.8333, 0.3415], ["H", 0.6667, 0.6667, 0.3415], ["H", 0.6667, 0.1667, 0.3415], ["H", 0.8333, 0.5, 0.3415], ["H", 0.0, 0.8333, 0.3415], ["H", 1.0, 0.3333, 0.3415], ["Ga", 0.9998, 0.4984, 0.001], ["Ga", 0.1677, 0.831, 0.0027], ["Ga", 0.9988, 0.9988, 0.0025], ["Ga", 0.1678, 0.3355, 0.9992], ["Ga", 0.3307, 0.6645, 0.9976], ["Ga", 0.3306, 0.1683, 0.9992], ["Ga", 0.5004, 0.5052, 0.0006], ["Ga", 0.6662, 0.8337, 0.9983], ["Ga", 0.4986, 0.9989, 0.0064], ["Ga", 0.6653, 0.3317, 0.0007], ["Ga", 0.8289, 0.6626, 0.999], ["Ga", 0.8358, 0.1623, 0.9985], ["N", 0.1678, 0.6649, 0.0141], ["N", 0.3347, 0.0047, 0.0147], ["N", 0.1665, 0.1694, 0.0142], ["N", 0.3325, 0.5024, 0.014], ["N", 0.4956, 0.8304, 0.0133], ["N", 0.4988, 0.334, 0.0133], ["N", 0.6679, 0.6693, 0.0139], ["N", 0.8306, 0.997, 0.014], ["N", 0.669, 0.1652, 0.0131], ["N", 0.8329, 0.4978, 0.0137], ["N", 0.9972, 0.8275, 0.0141], ["N", 0.9984, 0.33, 0.0133], ["Ga", 0.1675, 0.6658, 0.0554], ["Ga", 0.3327, 0.0015, 0.0564], ["Ga", 0.1671, 0.1681, 0.0554], ["Ga", 0.3329, 0.5003, 0.0551], ["Ga", 0.4991, 0.8305, 0.0555], ["Ga", 0.4993, 0.3336, 0.055], ["Ga", 0.6672, 0.6673, 0.0551], ["Ga", 0.8323, 0.9994, 0.0552], ["Ga", 0.669, 0.1681, 0.0557], ["Ga", 0.8338, 0.5006, 0.0552], ["Ga", 0.9985, 0.8317, 0.0555], ["Ga", 0.0003, 0.3325, 0.0549], ["N", 0.0, 0.5, 0.0691], ["N", 0.1667, 0.8333, 0.0691], ["N", 0.0, 0.0, 0.0691], ["N", 0.1667, 0.3333, 0.0691], ["N", 0.3333, 0.6667, 0.0691], ["N", 0.3333, 0.1667, 0.0691], ["N", 0.5, 0.5, 0.0691], ["N", 0.6667, 0.8333, 0.0691], ["N", 0.5, 0.0, 0.0691], ["N", 0.6667, 0.3333, 0.0691], ["N", 0.8333, 0.6667, 0.0691], ["N", 0.8333, 0.1667, 0.0691], ["Ga", 0.0, 0.5, 0.1108], ["Ga", 0.1667, 0.8333, 0.1108], ["Ga", 0.0, 0.0, 0.1108], ["Ga", 0.1667, 0.3333, 0.1108], ["Ga", 0.3333, 0.6667, 0.1108], ["Ga", 0.3333, 0.1667, 0.1108], ["Ga", 0.5, 0.5, 0.1108], ["Ga", 0.6667, 0.8333, 0.1108], ["Ga", 0.5, 0.0, 0.1108], ["Ga", 0.6667, 0.3333, 0.1108], ["Ga", 0.8333, 0.6667, 0.1108], ["Ga", 0.8333, 0.1667, 0.1108], ["N", 0.1667, 0.6667, 0.1245], ["N", 0.3333, 1.0, 0.1245], ["N", 0.1667, 0.1667, 0.1245], ["N", 0.3333, 0.5, 0.1245], ["N", 0.5, 0.8333, 0.1245], ["N", 0.5, 0.3333, 0.1245], ["N", 0.6667, 0.6667, 0.1245], ["N", 0.8333, 1.0, 0.1245], ["N", 0.6667, 0.1667, 0.1245], ["N", 0.8333, 0.5, 0.1245], ["N", 0.0, 0.8333, 0.1245], ["N", 1.0, 0.3333, 0.1245], ["Ga", 0.1667, 0.6667, 0.1662], ["Ga", 0.3333, 1.0, 0.1662], ["Ga", 0.1667, 0.1667, 0.1662], ["Ga", 0.3333, 0.5, 0.1662], ["Ga", 0.5, 0.8333, 0.1662], ["Ga", 0.5, 0.3333, 0.1662], ["Ga", 0.6667, 0.6667, 0.1662], ["Ga", 0.8333, 1.0, 0.1662], ["Ga", 0.6667, 0.1667, 0.1662], ["Ga", 0.8333, 0.5, 0.1662], ["Ga", 0.0, 0.8333, 0.1662], ["Ga", 1.0, 0.3333, 0.1662], ["N", 0.0, 0.5, 0.1799], ["N", 0.1667, 0.8333, 0.1799], ["N", 0.0, 0.0, 0.1799], ["N", 0.1667, 0.3333, 0.1799], ["N", 0.3333, 0.6667, 0.1799], ["N", 0.3333, 0.1667, 0.1799], ["N", 0.5, 0.5, 0.1799], ["N", 0.6667, 0.8333, 0.1799], ["N", 0.5, 0.0, 0.1799], ["N", 0.6667, 0.3333, 0.1799], ["N", 0.8333, 0.6667, 0.1799], ["N", 0.8333, 0.1667, 0.1799], ["Ga", 0.0, 0.5, 0.2216], ["Ga", 0.1667, 0.8333, 0.2216], ["Ga", 0.0, 0.0, 0.2216], ["Ga", 0.1667, 0.3333, 0.2216], ["Ga", 0.3333, 0.6667, 0.2216], ["Ga", 0.3333, 0.1667, 0.2216], ["Ga", 0.5, 0.5, 0.2216], ["Ga", 0.6667, 0.8333, 0.2216], ["Ga", 0.5, 0.0, 0.2216], ["Ga", 0.6667, 0.3333, 0.2216], ["Ga", 0.8333, 0.6667, 0.2216], ["Ga", 0.8333, 0.1667, 0.2216], ["N", 0.1667, 0.6667, 0.2353], ["N", 0.3333, 1.0, 0.2353], ["N", 0.1667, 0.1667, 0.2353], ["N", 0.3333, 0.5, 0.2353], ["N", 0.5, 0.8333, 0.2353], ["N", 0.5, 0.3333, 0.2353], ["N", 0.6667, 0.6667, 0.2353], ["N", 0.8333, 1.0, 0.2353], ["N", 0.6667, 0.1667, 0.2353], ["N", 0.8333, 0.5, 0.2353], ["N", 0.0, 0.8333, 0.2353], ["N", 1.0, 0.3333, 0.2353], ["H", 0.3333, 1.0, 0.257], ["H", 0.1667, 0.1667, 0.257], ["H", 0.3333, 0.5, 0.257], ["H", 0.5, 0.8333, 0.257], ["H", 0.6667, 0.6667, 0.257], ["H", 0.6667, 0.1667, 0.257], ["H", 0.8333, 0.5, 0.257], ["H", 0.0, 0.8333, 0.257], ["H", 1.0, 0.3333, 0.257], ["O", 0.2202, 0.03, 0.9073], ["O", 0.3342, 0.6271, 0.8557], ["O", 0.6775, 0.8065, 0.6355], ["Ta", 0.2844, 0.3303, 0.7882], ["Sc", 0.3512, 0.3425, 0.9394], ["Ta", 0.1354, 0.9541, 0.944], ["O", 0.5127, 0.5481, 0.8581], ["O", 0.3308, 0.0553, 0.7689], ["Ta", 0.7202, 0.0465, 0.7053], ["O", 0.7112, 0.3539, 0.6392], ["O", 0.6987, 0.9574, 0.7399], ["O", 0.0829, 0.7623, 0.8654], ["Sc", 0.1353, 0.3289, 0.7167], ["Sc", 0.0003, 0.015, 0.8231], ["O", 0.4075, 0.7657, 0.7957], ["O", 0.4632, 0.3286, 0.7942], ["O", 0.5204, 0.3328, 0.6858], ["Ta", 0.5508, 0.4304, 0.8277], ["O", 0.1613, 0.402, 0.8034], ["O", 0.1911, 0.3632, 0.96], ["O", 0.0263, 0.5007, 0.9623], ["O", 0.6485, 0.0875, 0.8415], ["O", 0.1377, 0.371, 0.8617], ["O", 0.8642, 0.9985, 0.7884], ["Ta", 0.3153, 0.45, 0.874], ["O", 0.3098, 0.0692, 0.7046], ["O", 0.4336, 0.5233, 0.8059], ["Sc", 0.0155, 0.8943, 0.8858], ["Sc", 0.0215, 0.1774, 0.6577], ["Sc", 0.8597, 0.6682, 0.7173], ["O", 0.1808, 0.3365, 0.6364], ["O", 0.9683, 0.9866, 0.6373], ["O", 0.1644, 0.1562, 0.8012], ["O", 0.9521, 0.0326, 0.9086], ["O", 0.8418, 0.1408, 0.96], ["O", 0.8773, 0.8884, 0.8569], ["Ta", 0.8833, 0.1424, 0.9214], ["Ta", 0.8146, 0.8222, 0.6605], ["Ta", 0.3945, 0.8088, 0.6669], ["O", 0.127, 0.1552, 0.6885], ["O", 0.8418, 0.6765, 0.6366], ["O", 0.0148, 0.9918, 0.9644], ["Ta", 0.313, 0.1555, 0.8758], ["O", 0.7531, 0.2285, 0.6942], ["Sc", 0.5261, 0.6795, 0.9355], ["O", 0.1341, 0.5043, 0.7341], ["O", 0.3589, 0.3112, 0.849], ["O", 0.2967, 0.9038, 0.8193], ["O", 0.082, 0.0167, 0.7457], ["O", 0.9777, 0.8099, 0.6811], ["O", 0.5104, 0.498, 0.6375], ["O", 0.3069, 0.1627, 0.96], ["O", 0.4428, 0.6862, 0.6818], ["Ta", 0.3277, 0.22, 0.6799], ["O", 0.1557, 0.0377, 0.8547], ["O", 0.8251, 0.8003, 0.7389], ["O", 0.7128, 0.6653, 0.6853], ["Ta", 0.8668, 0.3537, 0.6649], ["O", 0.6352, 0.8268, 0.9608], ["O", 0.6324, 0.8052, 0.8362], ["O", 0.0225, 0.3486, 0.6807], ["O", 0.5359, 0.9522, 0.6931], ["O", 0.2518, 0.3249, 0.7503], ["O", 0.8661, 0.3053, 0.8014], ["O", 0.6463, 0.7293, 0.8988], ["Ta", 0.9591, 0.5589, 0.879], ["O", 0.2782, 0.2809, 0.8987], ["Ta", 0.4534, 0.6819, 0.8245], ["Ta", 0.0857, 0.6266, 0.7494], ["O", 0.4934, 0.5142, 0.9618], ["O", 0.0041, 0.805, 0.9233], ["O", 0.7106, 0.6058, 0.8264], ["O", 0.6314, 0.3397, 0.8464], ["O", 0.8601, 0.2112, 0.6379], ["Ta", 0.1099, 0.7581, 0.824], ["Ta", 0.6716, 0.2084, 0.8689], ["O", 0.6588, 0.319, 0.9616], ["O", 0.8315, 0.6405, 0.8784], ["O", 0.4713, 0.9471, 0.6377], ["O", 0.7927, 0.6198, 0.9608], ["Ta", 0.0381, 0.7, 0.6605], ["O", 0.5435, 0.4154, 0.9173], ["O", 0.2059, 0.742, 0.6806], ["O", 0.0369, 0.5561, 0.8397], ["O", 0.8117, 0.9791, 0.6814], ["O", 0.1033, 0.6554, 0.7894], ["O", 0.33, 0.5219, 0.9124], ["O", 0.3236, 0.6631, 0.6356], ["O", 0.9363, 0.1511, 0.727], ["Ta", 0.7073, 0.4645, 0.9364], ["O", 0.5813, 0.0476, 0.7827], ["O", 0.205, 0.86, 0.9647], ["O", 0.0723, 0.7774, 0.7282], ["O", 0.3226, 0.1712, 0.6415], ["O", 0.1389, 0.8249, 0.6327], ["Sc", 0.355, 0.5137, 0.6569], ["O", 0.8699, 0.3579, 0.864], ["Ta", 0.7144, 0.7139, 0.8633], ["Ta", 0.3949, 0.9299, 0.7833], ["Sc", 0.6573, 0.4836, 0.662], ["O", 0.1022, 0.5842, 0.9047], ["O", 0.3178, 0.3905, 0.6902], ["Ta", 0.2171, 0.9685, 0.737], ["O", 0.9354, 0.163, 0.8332], ["O", 0.3204, 0.6502, 0.9577], ["O", 0.82, 0.4443, 0.9094], ["O", 0.4757, 0.1408, 0.8801], ["O", 0.0285, 0.3231, 0.9174], ["O", 0.2931, 0.8308, 0.7488], ["O", 0.0114, 0.8361, 0.811], ["Sc", 0.7598, 0.1011, 0.8057], ["Ta", 0.8892, 0.9829, 0.7494], ["O", 0.8714, 0.5262, 0.6819], ["Ta", 0.1539, 0.5027, 0.9367], ["Ta", 0.01, 0.3599, 0.8278], ["O", 0.7309, 0.1318, 0.9001], ["O", 0.0033, 0.526, 0.638], ["O", 0.8962, 0.5421, 0.7435]]}, "definitions": "The barrier for holes is the channel's valence edge less the insulator's, and that for electrons is the insulator's conduction edge less the channel's. By our own rule, the glass's valence edge passes over one filled level for every 20 anions, which in oxides usually puts it 0.2 to 0.7 eV under the highest, and with nitrogen can put it further. Its conduction edge passes over up to as many empty levels that are spread over fewer than ten atoms.", "run_times": ["r²SCAN and HSE06 on the channel's crystal (4 atoms): 11 s on 16 vCPUs (Intel Xeon).", "melt, quench and vibrations of the glass with PET-MAD, 6 runs (96 atoms): 1,505 to 1,688 s each on 4 vCPUs (AMD EPYC).", "r²SCAN relaxation of the glass in the DFT code, 6 runs (96 atoms): 323 to 549 s each on 16 vCPUs (Intel Xeon).", "levels of the glass in the DFT code, once with HSE06 and twice with dielectric-dependent PBE0, 6 runs (96 atoms): 288 to 812 s each on 16 vCPUs (Intel Xeon).", "melt and quench of the insulator on the channel with PET-MAD, 10 runs (286 atoms): 1,160 to 1,697 s each on 16 vCPUs (AMD EPYC).", "r²SCAN relaxation of the stack in the DFT code, 10 runs (376 atoms): 507 to 1,589 s each on 16 vCPUs (Intel Xeon)."]}